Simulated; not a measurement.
{"formula": "Ce5Mg41", "space_group": "I4/m", "property": "plasma frequency and Fermi velocity", "method": {"name": "r²SCAN", "program": "The DFT code and BoltzTraP2 26.3.1", "known_error": "In our tests on 28 metals, its plasma frequencies missed the measured ones by 13% in the median and were mostly too high, most of all in the magnets Fe and FeSn, at 1.7 and 2.6 times the measured."}, "notes": ["BoltzTraP2 interpolated the bands from 2129 irreducible k-points. The sums over the Fermi surface are at 300 K, without spin–orbit coupling. The plasma frequency is Drude's, unscreened. All electrons are taken to have one mean free path λ, which isn't calculated. Correlations that make electrons heavier are left out.", "These are the figures of the magnetic order that is given, and can change much with that order.", "Where Ce's 4f states lie at the Fermi level, their correlation can make the real velocity and plasma frequency far lower.", "The remaining notes are on the crystal's structure and ground state.", "r²SCAN leaves the 4f electron of trivalent Ce at the Fermi level, which can make an insulator a metal. A partly filled 4f shell has several states in r²SCAN, and a calculation can end in one that is up to 0.1 eV per atom above the lowest.", "r²SCAN can give a metal moments that are too large, or that the real one lacks, and can choose the wrong order."], "caution": "The crystal's structure or ground state is in some doubt; see the notes after the results.", "structure": {"cell": {"a": 14.748, "c": 10.386}, "sites": [["Ce", "2a", 0, 0, 0], ["Ce", "8h", 0.2379, 0.4298, 0], ["Mg", "2b", 0, 0, 0.5], ["Mg", "8f", 0.25, 0.25, 0.25], ["Mg", "8h", 0.0116, 0.5967, 0], ["Mg", "8h", 0.1219, 0.2219, 0], ["Mg", "8h", 0.2159, 0.6607, 0], ["Mg", "16i", 0.0613, 0.7717, 0.1465], ["Mg", "16i", 0.0768, 0.1364, 0.3085], ["Mg", "16i", 0.0768, 0.3673, 0.2569]], "relaxed_in": "r²SCAN", "starting_structure": "a measured one from the Crystallography Open Database"}, "values": {"plasma_frequency_eV": 1.85, "rms_fermi_velocity_1e5_m_per_s": 2.91, "resistivity_times_mean_free_path_1e-16_ohm_m2": 46.3, "lowest_plasma_frequency_eV": 1.83, "highest_plasma_frequency_eV": 1.86, "resistivity_times_mean_free_path_along_best_axis_1e-16_ohm_m2": 45.7, "resistivity_times_mean_free_path_along_worst_axis_1e-16_ohm_m2": 47.5, "spin_polarisation_of_current_percent": -6}, "ground_state": {"method": "r²SCAN", "program": "dft", "energy_above_hull_meV_per_atom": 0, "magnetic_order": "ferromagnetic", "kind_of_order_is_decided_in_this_method": false}, "notes_on_the_results": {"notes": ["The plasma frequency is 1.86 eV in the ab plane and 1.83 along c, with a root mean square of 1.85.", "The resistivity times λ is 45.7 × 10⁻¹⁶ Ω m² in the ab plane and 47.5 along c, with a harmonic mean of 46.3.", "The mean plasma frequency is 1.27 eV for the majority spin and 1.35 eV for the minority spin, which add in squares. In these sums the two spins have 0.21 and 0.17 states per eV and atom, with root-mean-square velocities of 2.70 and 3.13 × 10⁵ m/s. With one relaxation time, the current's spin polarisation is 6%, in favour of the minority spin.", "The remaining notes are on the crystal's structure and ground state.", "The magnetic order is undecided, since the runs disagree on how the lowest states rank."]}, "run_times": {"this_property": ["r²SCAN single point with band energies, 21 runs (46 atoms, 96 k-points, spin-polarised): from 25 min (bands at 305 k-points) to 49 min (bands at 304 k-points) on 32 vCPUs, summing to 12 h.", "BoltzTraP2, band interpolation and Boltzmann transport, 5 runs (46 atoms): from 4 s (44 bands, 42 irreducible k-points) to 38 s (44 bands, 2,129 irreducible k-points) on 4 vCPUs, summing to 64 s.", "Together these used 392 vCPU-hours."]}}